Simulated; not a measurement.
{"formula": "Ca2CuO3", "space_group": "Immm", "property": "altermagnetism and spin splitting", "method": {"name": "r²SCAN", "program": "dft", "known_error": "Its classing of a given order agreed with a second analysis for all 137 antiferromagnets in our tests, so it is as sure as the calculated order and structure."}, "notes": ["The remaining notes are on the crystal's structure and ground state.", "r²SCAN can choose the wrong magnetic order, or give one to a crystal that really has none."], "caution": "The crystal's structure or ground state is in some doubt; see the notes after the results.", "values": {"is_altermagnet": false, "largest_spin_moment_within_a_sphere_μB": 0.48}, "measured": ["Measured: ordered moment 0.09 μB (quasi one-dimensional corner-sharing Cu-O chain structure, single crystal, for Cu, zero-field muon spin relaxation).", "Measured: ordered moment 0.1 μB (for Cu, approximate value)."], "structure": {"cell": {"a": 3.248, "b": 3.774, "c": 12.141}, "sites": [["Ca", "4i", 0, 0, 0.3504], ["Cu", "2a", 0, 0, 0], ["O", "2d", 0.5, 0, 0.5], ["O", "4i", 0, 0, 0.1604]], "relaxed_in": "r²SCAN", "starting_structure": "a measured one from the Crystallography Open Database"}, "ground_state": {"method": "r²SCAN", "program": "dft", "energy_above_hull_meV_per_atom": 0, "magnetic_order": "antiferromagnetic"}, "notes_on_the_results": {"notes": ["In the calculated order, spins are opposed in all of the Cu–Cu pairs at 3.25 Å and in all at 3.77 Å. The real crystal's pattern can be another.", "It isn't an altermagnet, since a translation takes one spin's atoms to the other's, which makes the two spins' bands the same at every k-point. None of the orders that were searched is one.", "The remaining notes are on the crystal's structure and ground state.", "Without a U, the gap in r²SCAN of a compound with moments on an open d shell can be several times too narrow."]}}